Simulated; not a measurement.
{"formula": "NaLuMo2O8", "space_group": "I-4", "property": "refractive index and optical absorption", "method": {"name": "r²SCAN by independent particles, moved to HSE06's gap, without excitons, local fields, phonons or spin–orbit coupling", "program": "dft", "known_error": "In our tests on 54 crystals with direct gaps over 1.2 eV, it missed the refractive index measured below the gap by 3% on average, while Abbe numbers were about a quarter too high, and absorption near the edge was often only half the measured."}, "notes": ["r²SCAN puts lutetium's filled 4f level too high, so it may form the valence top here or mix into it, where a real crystal's doesn't.", "The onsets share the error of HSE06's gap. In our tests on 35 oxides of early transition metals to which it gave over 4 eV, HSE06's gap was always wider than the measured one, mostly an edge of absorption, by 1.0 eV on average.", "The remaining notes are on the crystal's structure and ground state.", "In a wide-gap oxide of Ti, V, Nb, Ta, Mo or W, the gap in r²SCAN is typically 0 to 15% below the measured edge of absorption, by our tests."], "values": {"refractive_index_at_long_wavelengths": 2.13, "electronic_permittivity": 4.53, "refractive_index_at_589_nm": 2.19, "refractive_index_at_589_nm_by_polarisation": {"across c": 2.22, "along c": 2.13}, "birefringence_at_long_wavelengths": 0.08, "birefringence_at_589_nm": 0.087, "abbe_number": 27, "onset_of_direct_absorption_at_1_per_μm_eV": 4.63, "onset_above_band_gap_eV": 0.12, "onset_of_direct_absorption_at_10_per_μm_eV": 5.09, "direct_absorption_at_589_nm_per_μm": 0, "efficiency_of_an_ideal_solar_cell_0.5_μm_thick_by_direct_absorption_percent": 0.0}, "structure": {"cell": {"a": 5.133, "c": 11.15}, "sites": [["Na", "2a", 0, 0, 0], ["Lu", "2c", 0, 0.5, 0.25], ["Mo", "2b", 0, 0, 0.5], ["Mo", "2d", 0, 0.5, 0.75], ["O", "8g", 0.1477, 0.2454, 0.4102], ["O", "8g", 0.1663, 0.747, 0.8314]], "relaxed_in": "r²SCAN", "starting_structure": "a guess, made by putting other elements into another crystal's structure, and relaxing or resizing it with learned potentials"}, "ground_state": {"method": "r²SCAN", "program": "dft", "energy_above_hull_meV_per_atom": 0, "magnetic_order": "none"}, "notes_on_the_results": {"notes": ["Every transition is moved up by 1.07 eV, which makes the least direct gap 4.51 eV, as in HSE06. That is also its band gap.", "The transition across r²SCAN's least direct gap, at Γ, is weak: its Kane energy 2|p|²/m is 0.08 eV, as a mean over polarisations (0.12 across c and 0.00 along c). That is summed over the 2 transitions within about 0.03 eV of the lowest. The first transition at that point whose mean Kane energy is 1 eV or more lies 0.94 eV higher.", "The polarisations' onsets lie close together: their spread, from where one reaches 1 per μm to where all do, is 0.05 eV.", "Up to 12 eV, the mean ε₂, smoothed by 0.1 eV, has peaks of 6.7 at 5.9 eV, 6.0 at 8.6 eV and 6.7 at 9.2 eV."]}, "run_times": {"this_property": ["HSE06 single point with band energies (12 atoms, 32 k-points, bands at 4 k-points): 36 s on 16 vCPUs (Intel Xeon).", "r²SCAN single point with independent-particle optics (12 atoms, 128 k-points, 104 bands, k·p interpolation between the k-points): 82 s on 4 vCPUs (Intel Xeon).", "r²SCAN single point with independent-particle optics (12 atoms, 128 k-points, 1 k-point for the optics, 34 empty bands): 26 s on 4 vCPUs (Intel Xeon).", "Together these used 17 vCPU-minutes."]}}